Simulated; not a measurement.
{"formula": "Y3Si2O8Cl", "space_group": "Pnma", "property": "surface energy and band edges", "of": {"face": "(0 1 0)", "termination": "half a plane of YCl, with O at 1.31 Å beneath it as cut"}, "method": {"name": "r²SCAN on a slab, with HSE06 for the band edges that are marked so", "program": "dft", "known_error": "In our tests on ten faces, ionisation energies were on average 0.4 eV off in HSE06 and 0.8 in r²SCAN, and up to 1.1 and 1.7 too low (MgO), and seven faces' affinities 0.3 and 0.4 eV off on average, and up to 0.9 and 1.2; the surface energy is untested."}, "notes": ["The band edges are the crystal's own, and leave out the face's states in the gap.", "The cut leaves half of one plane on each side, and a face that ends in a whole plane can have very different values.", "The cut breaks 14.2 Y–O (2.31 to 2.53 Å) and 9.4 Y–Cl (2.89 to 2.92 Å) bonds per nm², for the two new faces together.", "The slab is bare and stoichiometric. A learned potential (PET-OMat) chose its cut and starting positions, from which r²SCAN relaxed it, with its middle held. A reconstruction may have been missed.", "The remaining notes are on the crystal's structure and ground state.", "The gap in r²SCAN is typically 20 to 30% too narrow, by our tests."], "caution": "Some of these results are doubtful; see the notes after them.", "structure": {"cell": {"a": 6.854, "b": 17.755, "c": 6.182}, "sites": [["Y", "4c", 0.2074, 0.25, 0.1163], ["Y", "8d", 0.0136, 0.5903, 0.3725], ["Si", "8d", 0.0225, 0.5997, 0.8785], ["O", "8d", 0.0112, 0.5306, 0.7098], ["O", "8d", 0.0331, 0.6759, 0.725], ["O", "8d", 0.1684, 0.1178, 0.9689], ["O", "8d", 0.1961, 0.5947, 0.0537], ["Cl", "4c", 0.4591, 0.25, 0.7622]], "relaxed_in": "r²SCAN", "starting_structure": "a measured one from the Crystallography Open Database", "slab": {"atoms": 112, "thickness_A": 35.5, "surface_cell": {"a": 6.18, "b": 6.85, "gamma": 90.0}}}, "values": {"surface_energy_J_per_m2": 1.08, "ionisation_energy_eV": 6.35, "electron_affinity_eV": 1.15, "ionisation_energy_hse06_eV": 7.1, "electron_affinity_hse06_eV": 0.79, "gap_at_face_eV": 4.73, "empty_surface_states_below_conduction_bottom_eV": 0.47, "tensile_surface_stress_averaged_over_directions_N_per_m": 0.6, "outer_atoms_move_out_from_slab_middle_A": {"Y": -0.38, "Cl": 0.84}}, "ground_state": {"method": "r²SCAN", "program": "dft", "energy_above_hull_meV_per_atom": 0, "magnetic_order": "none"}, "notes_on_the_results": {"notes": ["Relaxing moves Cl atoms by up to 1.8 Å, so the values are of a face that has rearranged, and may no longer end as it was cut.", "Another cut of this face gives 1.05 J/m².", "The remaining notes are on the crystal's structure and ground state.", "Learned potentials relaxed some other structures of this formula and put them higher, and DFT didn't calculate them, so one may still be lower."]}, "run_times": {"this_property": ["The learned potential PET-OMat, first guess at the structure, which DFT may not use (56 atoms): 11 s on 4 vCPUs (Intel Xeon).", "The learned potential PET-OMat, screening and relaxations of candidate slabs, 4 runs: from 5.6 min (at most 128 atoms, 1 face) to 18 min (at most 200 atoms, 6 faces) on 16 vCPUs (AMD EPYC), summing to 48 min.", "r²SCAN relaxation in a fixed cell, 8 runs (cell with vacuum): from 12 s (56 atoms, 9 k-points, 6 steps) to 74 s (168 atoms, 3 k-points, 11 steps) on 16 vCPUs, summing to 5.9 min.", "r²SCAN single point, 13 runs: from 10 s (56 atoms, 12 k-points, cell with vacuum) to 1.8 min (168 atoms, 8 k-points, cell with vacuum) on 16 vCPUs, summing to 8.5 min.", "r²SCAN single point, 2 runs (56 atoms, 4 k-points, cell with vacuum): 35 to 48 s each on 4 vCPUs (Intel Xeon).", "r²SCAN single point with band energies, 4 runs (cell with vacuum): from 45 s (112 atoms, 12 k-points, bands at 16 k-points) to 3.7 min (168 atoms, 8 k-points, bands at 14 k-points) on 16 vCPUs, summing to 9.5 min.", "r²SCAN single point with band energies, 2 runs (56 atoms, bands at 1 k-point): 34 s (8 k-points) and 40 s (12 k-points) on 4 vCPUs (Intel Xeon).", "HSE06 single point with band energies (56 atoms, 8 k-points, bands at 1 k-point): 28 s on 32 vCPUs (Intel Xeon).", "HSE06 single point, 4 runs (cell with vacuum): from 31 s (56 atoms, 4 k-points) to 2.1 min (112 atoms, 2 k-points) on 16 vCPUs, summing to 5.0 min.", "Together these used 21 vCPU-hours.", "These runs were for 4 cuts of its faces together."]}}